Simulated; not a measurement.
{"formula": "InPO3", "space_group": "P-42_1c", "property": "orbital make-up of the electronic states", "method": {"name": "r²SCAN+rVV10, with Löwdin's projections of the states", "program": "our DFT code", "known_error": "In our tests on 61 crystals, our DFT code and VASP agreed within 0.05 eV on a centre and 1 point on a share nine times in ten, but another choice of orbitals often changes a share by 10 to 60% of itself, and typically moves a centre by 0.1 eV, or by 0.3 for an early metal's d and 0.7 for a metal's p."}, "notes": ["Our DFT code projects the states on free atoms' orbitals, made orthogonal by Löwdin's method, and our own script averages over energy, so counts and shares are approximate.", "A shell's centre is the mean energy of the middle 80% of its filled states, over all its element's atoms, and its marks are the means around their 10% and 90% points. Its count includes its share of the bonds, so a formally empty shell has one too.", "Energies are from the valence-band top, and states are counted down to −12 eV, or −17 for In 5s. A shell may have gaps between its marks, so its centre is a mean and needn't be a level. Weight in a distant band can pull a mark far out, and the centre too.", "The shares of the highest filled and the lowest empty state are means over any states that are degenerate with them. Those within 0.3 eV can differ, since a flatter band nearby can outweigh that state.", "The rest of the states lies in shells that aren't named, such as most elements' outer s, or in no orbital, as between the atoms.", "These states are calculated without spin–orbit coupling, which would split In 5p.", "The remaining notes are on the crystal's structure and ground state.", "The gap of an oxide of Zn, Cd, In or tetravalent Sn in r²SCAN+rVV10 is often half the real one."], "caution": "Some of these results are doubtful; see the notes after them.", "structure": {"cell": {"a": 7.487, "c": 11.159}, "sites": [["In", "4c", 0, 0, 0.1682], ["In", "4d", 0, 0.5, 0.2115], ["P", "8e", 0.1529, 0.2223, 0.4709], ["O", "8e", 0.0563, 0.8059, 0.4417], ["O", "8e", 0.1128, 0.3181, 0.0435], ["O", "8e", 0.2007, 0.7539, 0.6463]], "relaxed_in": "r²SCAN+rVV10", "starting_structure": "a calculated one from the Alexandria database"}, "values": {"filled_shells": {"In 5s": {"electrons_per_atom": 1.8, "centre_eV": -2.06, "lower_mark_eV": -6.2, "upper_mark_eV": -0.3}, "In 5p": {"electrons_per_atom": 0.6, "centre_eV": -4.16, "lower_mark_eV": -7.4, "upper_mark_eV": -0.4}, "P 3p": {"electrons_per_atom": 1.1, "centre_eV": -7.57, "lower_mark_eV": -11.6, "upper_mark_eV": -4.0}, "O 2p": {"electrons_per_atom": 4.9, "centre_eV": -4.98, "lower_mark_eV": -8.7, "upper_mark_eV": -2.9}}, "shares_within_0.3_eV_of_the_valence_band_top_percent": {"In 5s": 62, "O 2p": 21, "In 5p": 12, "P 3p": 1, "the rest": 3}, "shares_within_0.3_eV_of_the_conduction_band_bottom_percent": {"In 5p": 82, "O 2p": 4, "In 5s": 2, "P 3p": 1, "the rest": 12}, "shares_of_the_highest_filled_state_percent": {"In 5s": 62, "O 2p": 24, "In 5p": 11, "P 3p": 1, "the rest": 2}, "shares_of_the_lowest_empty_state_percent": {"In 5p": 81, "O 2p": 3, "In 5s": 1, "P 3p": 1, "the rest": 14}}, "ground_state": {"method": "r²SCAN+rVV10", "program": "our DFT code", "energy_above_hull_meV_per_atom": 182, "magnetic_order": "none"}, "notes_on_the_results": {"notes": ["What a shell has below the lowest energy that is counted, as in the 2s bands of N, O and F, is left out, so its count can be short. That limit may run through a band here, so the marks and centres of P 3p may depend on it.", "The remaining notes are on the crystal's structure and ground state.", "The crystal's strongest bonds, judged by their lengths, formed layers before its relaxation, and now form a three-dimensional network."]}, "run_times": {"this_property": ["Our DFT code, r²SCAN+rVV10 single point with density of states (40 atoms, 48 k-points, 320-point k-mesh for the density of states): 2.5 min on 16 vCPUs (Intel Xeon)."]}}